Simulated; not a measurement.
{"formula": "Pu2Ti2O5S2", "space_group": "I4/mmm", "property": "band gap", "method": {"name": "HSE06, without phonons or spin–orbit coupling", "program": "dft", "known_error": "We have no test on such magnets, and in our tests on four magnetic dioxides of actinides HSE06 missed the measured gap by 0.3 eV on average."}, "notes": ["HSE06 with spin–orbit coupling isn't set up here for magnets.", "Spin–orbit coupling, which is left out, splits a partly filled f shell, and may change this gap markedly.", "The remaining notes are on the crystal's structure and ground state.", "A partly filled 5f shell has several states in r²SCAN, and a calculation can end in one that is up to 0.1 eV per atom above the lowest, with another gap and another ranking of the magnetic orders.", "r²SCAN puts the filled 5f levels of plutonium too high and the empty ones too low, which can close a gap, and then makes its magnetic order unreliable.", "Without a U, r²SCAN can turn an insulating oxide or halide with moments into a metal.", "r²SCAN can give a metal moments that are too large, or that the real one lacks, and can choose the wrong order."], "caution": "Some of these results are doubtful; see the notes after them.", "structure": {"cell": {"a": 3.841, "c": 22.834}, "sites": [["Pu", "4e", 0, 0, 0.3347], ["Ti", "4e", 0, 0, 0.0787], ["O", "2a", 0, 0, 0], ["O", "8g", 0, 0.5, 0.0982], ["S", "4e", 0, 0, 0.2048]], "relaxed_in": "r²SCAN", "starting_structure": "a calculated one from the Open Quantum Materials Database"}, "values": {"band_gap_eV": 0.23, "gap_type": "direct", "valence_top_at": "Γ", "conduction_bottom_at": "Γ", "least_direct_gap_eV": 0.23, "band_gap_with_spin_orbit_eV": null}, "ground_state": {"method": "r²SCAN", "program": "dft", "energy_above_hull_meV_per_atom": 0, "band_gap_eV": 0.0, "band_gap_with_spin_orbit_eV": 0.0, "magnetic_order": "ferromagnetic", "kind_of_order_is_decided_in_this_method": false}, "notes_on_the_results": {"notes": ["Both edges belong to the majority spin.", "HSE06's state is the lower of two that were found with the d or f orbitals filled differently, by 2 meV per atom.", "The remaining notes are on the crystal's structure and ground state.", "The ground state's moments on plutonium are the spins alone, without the orbital moments that spin–orbit coupling brings. The real moments on plutonium, and their order, may be quite different, or they may vanish.", "The magnetic order is undecided, since the lowest states are too close to rank with confidence.", "Spin–orbit coupling takes the ground state's density of states at the Fermi level from 0.07 to 0.60 per eV per atom. So large a change may come from a sharp peak, and is then unreliable."]}, "run_times": {"this_property": ["HSE06 single point with band energies, 5 runs (11 atoms, 147 k-points, spin-polarised): from 5.7 min (bands at 9 k-points) to 19 min (bands at 15 k-points) on 16 vCPUs (AMD EPYC), summing to 63 min.", "PBEsol+U single point, 2 runs (11 atoms, 25 k-points, spin-polarised): 6 to 32 s each on 4 vCPUs (AMD EPYC).", "PBEsol+U search for the lowest filling of the orbitals (11 atoms, 25 k-points, spin-polarised, light settings): 52 s on 4 vCPUs (AMD EPYC).", "Together these used 17 vCPU-hours."]}}